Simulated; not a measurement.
{"formula": "Ba3Sr3Zn4", "space_group": "Amm2", "property": "magnetic moments under pressure", "method": {"name": "r²SCAN, from cells of slightly less and more volume with the shape and atoms relaxed, at 0 K", "program": "dft", "known_error": "In our tests of r²SCAN on three strongly magnetic metals, the net moment's fall with pressure was within 12% of the measured one in two of them, but three times too small in YFe₂, and in 29 crystals whose d ln m/d ln V was 1 or more, another meta-GGA found no magnetic order in half, and typically differed by a factor of two in the rest."}, "notes": ["The remaining notes are on the crystal's structure and ground state.", "r²SCAN can give a metal moments that are too large, or that the real one lacks, and can choose the wrong order."], "caution": "Some of these results are doubtful; see the notes after them.", "values": {"log_moment_slope_with_log_volume": -0.27, "hydrostatic_bulk_modulus_GPa": 18.6}, "structure": {"cell": {"a": 5.341, "b": 11.824, "c": 11.99}, "sites": [["Ba", "2a", 0, 0, 0], ["Ba", "4d", 0, 0.173, 0.33], ["Sr", "2a", 0, 0, 0.6573], ["Sr", "4e", 0.5, 0.2473, 0.5806], ["Zn", "2b", 0.5, 0, 0.2243], ["Zn", "2b", 0.5, 0, 0.4399], ["Zn", "4e", 0.5, 0.1058, 0.8249]], "relaxed_in": "r²SCAN", "starting_structure": "a calculated one from the Alexandria database"}, "ground_state": {"method": "r²SCAN", "program": "dft", "energy_above_hull_meV_per_atom": 58, "magnetic_order": "ferromagnetic", "kind_of_order_is_decided_in_this_method": false}, "notes_on_the_results": {"notes": ["With 2% less and more volume (steps of 0.02 in ln V), and the shape and atoms relaxed, in the same magnetic order, the pressure changes by +0.39 and −0.36 GPa, which is a bulk modulus of 18.6 GPa. Each 1% of volume changes a by 0.21%, b by 0.39% and c by 0.41%.", "The integral of the spin density's size, which is 0.28 μB per atom, changes by +0.45% when squeezed and by −0.63% when stretched, so d ln m/d ln V is −0.27. The net moment changes by +0.027 and −0.030 μB per formula unit.", "Its elastic constants didn't settle whether the structure is mechanically stable, and these results are for it with its symmetry kept.", "The remaining notes are on the crystal's structure and ground state.", "The magnetic order is undecided, since a rougher run with opposed spins, which are slight within the atomic spheres, ended near or below parallel spins and wasn't followed up.", "A distortion to a lower symmetry strains the crystal by up to 0.2% and shifts atoms by up to 0.02 Å, which is averaged out in the structure that is given."]}, "run_times": {"this_property": ["r²SCAN relaxation in a fixed cell, 7 runs (10 atoms, 240 k-points, spin-polarised): from 83 s (1 step) to 8.3 min (3 steps) on 16 vCPUs, summing to 30 min."]}}